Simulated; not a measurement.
{"formula": "Ag2V4O11", "space_group": "C2/m", "property": "point defect", "of": {"defect": "interstitial V"}, "method": {"name": "DD-RSH-CAM supercell at one k-point, with the atoms held where r²SCAN left them after a search in PBEsol, and corrected for its size", "program": "Our DFT code for the hybrid's energies, with VASP 6.6.1 for the search and the defect's orbitals, our DFT code for the band gap and the permittivities, and pydefect 0.10.1 for the correction", "known_error": "This sort of defect wasn't checked systematically, but donors' levels deeper than 0.1 eV were 0.4 eV from measured ones on average, and anion vacancies' 0.2 eV. Those checks against measurement, and any on this hybrid's levels in the notes, took its energies from VASP, and weren't repeated with our DFT code's, which are used here."}, "notes": ["Charges from +5 to +1 were calculated, in a supercell of 102 atoms whose images lie 10.1 Å apart. There, at one mean-value k-point, away from Γ, VASP relaxed 22 defect structures with PBEsol, and then, with r²SCAN, the best at each charge that the defect held. A relaxation stops, often at its first step in the second functional, once it is predicted to gain under 4 meV more in the first or 8 meV in the second, and that gain is counted. One that runs out of steps may have up to 50 meV left. The size correction (after Kumagai and Oba) uses a static permittivity of 10 to 51 by axis.", "Only its likeliest places were calculated, so a lower one may have been missed. Only the nearest neighbours are listed, so longer bonds may be left out.", "The remaining notes are on the crystal's structure and ground state.", "r²SCAN puts Cu's and Ag's filled d levels too high, so such a compound's gap is typically 0.8 to 1.5 eV too narrow, and can close."], "caution": "Some of these results are doubtful; see the notes after them.", "values": {"host_band_gap_eV": 2.82, "stable_charges": null, "transition_levels": [{"charges": "+5/+4", "above_valence_band_eV": 0.91, "below_conduction_band_eV": 1.91}, {"charges": "+4/+3", "above_valence_band_eV": null, "below_conduction_band_eV": null}, {"charges": "+3/+2", "above_valence_band_eV": null, "below_conduction_band_eV": null}, {"charges": "+2/+1", "above_valence_band_eV": null, "below_conduction_band_eV": null}, {"charges": "+1/0", "above_valence_band_eV": null, "below_conduction_band_eV": null}]}, "structure": {"cell": {"a": 15.271, "b": 3.542, "c": 9.449, "beta": 127.24}, "sites": [["Ag", "4i", 0.1172, 0, 0.7261], ["V", "4i", 0.1461, 0, 0.15], ["V", "4i", 0.3663, 0, 0.5776], ["O", "2a", 0, 0, 0], ["O", "4i", 0.1652, 0, 0.4092], ["O", "4i", 0.1782, 0, 0.0172], ["O", "4i", 0.3187, 0, 0.3584], ["O", "4i", 0.3465, 0, 0.7819], ["O", "4i", 0.5005, 0, 0.3119]], "relaxed_in": "r²SCAN", "starting_structure": "a measured one from the Crystallography Open Database"}, "ground_state": {"method": "r²SCAN", "program": "our DFT code", "energy_above_hull_meV_per_atom": 4, "magnetic_order": "none"}, "notes_on_the_results": {"notes": ["VASP then ran DD-RSH-CAM on four of the defect's structures and on the perfect cell, with the atoms held. Those are the states that were stable in r²SCAN or might become so, with any other spin that lay lowest in PBEsol but that neither of the two could hold, and the hybrid hasn't tested any other charge. The valence-band top is the perfect cell's highest level, moved by r²SCAN's step from its k-point to the true top, and the gap of 2.8 eV is DD-RSH-CAM's by our DFT code. DD-RSH-CAM's share of exact exchange falls from 100% at short range to 16% at long range, which is the inverse of the crystal's electronic permittivity, and is half way between at 0.3 Å. Where a band edge is made of d levels whose shell isn't full, DD-RSH-CAM's gap can be far too wide: by 1 to 3 eV in the monoxides from MnO to NiO (Liu et al., 2020, J. Phys.: Condens. Matter 32, 015502). In our tests it is 0.7 eV too wide in TiO₂, whose shell is empty, and in LiCoO₂, whose cobalt has no moment, it is 6.5 eV where HSE06 gives 4.2. Our DFT code then ran each of VASP's DD-RSH-CAM supercells again, with its own PAW files, starting from VASP's spins, and sought no other spin. The hybrid's energies and forces, the potentials for its size corrections and the perfect cell's levels are all our DFT code's. VASP's runs give only the shapes and heights of the defect's orbitals, which decide whether a state counts, and the atoms' shares of the spin.", "As the Fermi level rises through the gap, the defect's charge seems to go from +5 to +4, then +3, then +2, then +1, then 0. (+5/+4) lies 0.91 eV above the valence-band top and 1.91 eV below the conduction-band bottom. (+4/+3) isn't settled: at a charge of +3, a further electron may well be held like the one before it, but this method can't show by how much. (+3/+2) isn't settled: at a charge of +3, a further electron may well be held like the one before it, but this method can't show by how much. (+2/+1) isn't settled: at a charge of +2, a further electron may well be held like the one before it, but this method can't show by how much. (+1/0) isn't settled: at a charge of +1, a further electron may well be held like the one before it, but this method can't show by how much. It isn't known whether the defect can turn negative.", "Counting from the valence-band top, the study from r²SCAN's energies, in HSE06's gap of 1.9 eV, has (+5/+4) at 1.21 eV; (+4/+3) at 1.45 eV; (+3/+2) not settled; (+2/+1) not settled; (+1/0) not settled. That puts (+5/+4) 0.69 eV and (+4/+3) 0.45 eV below HSE06's conduction-band bottom. Not all of that study's levels are settled. That study's figures are by VASP.", "At a charge of +4, with one unpaired electron and 78% of the atoms' spin on one V, it has 5 O at 1.76 to 1.88 Å. At a charge of +5, it has 5 O at 1.75 to 1.87 Å.", "At a charge of +5, DD-RSH-CAM leaves a force of 2.6 eV/Å, net of any in the perfect cell, on an atom, so that state might gain up to some tenths of an eV by relaxing.", "Where V has a partly filled d or f shell, its levels are less sure, since its structures and spins come from semilocal functionals, and a hybrid too can misplace such a shell. At a charge of +5 the correction for the cell's size is 1.4 eV. It takes the charge as a point, and hasn't been tested here at so high a charge, so what rests on that state is less sure than usual.", "These further numbers aren't settled. By DD-RSH-CAM's own states, at +5, +4 and +3, (+4/+3) lies 0.20 eV inside the conduction band."]}, "run_times": {"this_property": ["Our DFT code, r²SCAN DFPT permittivity and Born charges with their ground state (17 atoms, 120 k-points, further k-points of its own for the field's response): 30 s on 16 vCPUs (AMD EPYC).", "Our DFT code, RPA@r²SCAN dielectric matrix at one q-point with its ground state (17 atoms, 3 k-points, 849 empty bands, 150 eV screening cutoff): 18 s on 16 vCPUs (AMD EPYC).", "Our DFT code, DD-RSH-CAM single point (17 atoms, 81 k-points): 2.1 min on 16 vCPUs (AMD EPYC).", "Our DFT code, DD-RSH-CAM's screened stand-in single point with band energies (17 atoms, 81 k-points, bands at 8 k-points): 4.7 min on 16 vCPUs (AMD EPYC).", "Our DFT code, r²SCAN single point (17 atoms, 48 k-points): 9 s on 4 vCPUs (AMD EPYC).", "Our DFT code, HSE06 single point with band energies (17 atoms, 81 k-points, bands at 8 k-points): 3.9 min on 16 vCPUs (AMD EPYC).", "Our DFT code, r²SCAN single point with band energies (17 atoms, 108 k-points, bands at 4 k-points): 21 s on 4 vCPUs (AMD EPYC).", "Our DFT code, r²SCAN DFPT Γ-point phonons, permittivity and Born charges with their ground state (17 atoms, 120 k-points, further k-points of its own for the field's response): 73 s on 16 vCPUs (AMD EPYC).", "pydefect, finite-size charge corrections, 37 runs: 2 to 14 s each on 4 vCPUs, summing to 2.3 min.", "pydefect, finite-size charge corrections, 4 runs: 3 to 5 s each on 16 vCPUs, summing to 14 s.", "Our DFT code, DD-RSH-CAM single point of a supercell, 4 runs (103 atoms, 1 k-point): from 2.4 min to 12 min (spin-polarised) on 16 vCPUs (Intel Xeon), summing to 25 min.", "Our DFT code, DD-RSH-CAM single point of a supercell (102 atoms, 1 k-point): 14 min on 4 vCPUs (Intel Xeon).", "Its runs, timed or not, include those on the perfect crystal, and the semilocal search for the defect's structures."]}}